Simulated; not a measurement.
{"series": "Al(CH2CHCH2)(N(CH3)2)* → Al(CH2CHCH2)* + N(CH3)2*, on the clean faces of conductors", "what_changes": "the face", "about": "These values are gathered from the members' own records, and the series may have further members that aren't given here. A pair of members is compared in the methods that have both. The methods disagree on it if two put it in opposite orders, each by more than any stated margin, and it's otherwise too close to tell if one is within that margin. Signs are counted likewise. A percentage is null where the mean size is within the margin. Agreement between methods doesn't show that they're right.", "quantities": [{"quantity": "the reaction's energy, in eV", "methods_and_checks": ["Plane-wave PAW DFT. rev-vdW-DF2 made the structures and vibrations, from starts that learned potentials proposed, and r²SCAN+rVV10, optB88-vdW and RPBE are single points on those structures. optB88-vdW is close kin to rev-vdW-DF2, so their agreement shows little, and RPBE has no dispersion, so it binds large fragments too weakly. A star marks what is adsorbed. Each fragment is alone in its cell on a clean face, where a film that grows is crowded and rough. Energies are electronic, with no zero-point energy unless they say so. Against 9 binding energies of H, O and small molecules on Ru, Rh and Ir, derived from measurements, the mean absolute error was 0.33 eV (29% of the mean size) in rev-vdW-DF2, 0.49 (43%) in r²SCAN+rVV10, 0.33 (29%) in optB88-vdW and 0.29 (25%) in RPBE. In rev-vdW-DF2, all of them were too strong. RPBE's error is mostly that of NH₃ and two alkanes, which it binds too weakly or not at all. In rev-vdW-DF2, 7 differences between them of over 0.2 eV (0.61 on average) were 25% off, and 100% had the right sign. So rev-vdW-DF2 missed our pass mark (0.2 eV and 25%, with differences under 50% off and 85% right in sign). Trends between faces are barely tested. No measured case had a halogen, a precursor or a large ligand, or was on Mo or a compound. In all 26 whole reactions that were checked against tabulated enthalpies (of metal halides, carbonyls and RuO₄), all four methods put the way from the gaseous precursor to the film too far uphill, by a mean 1.6 to 1.9 eV a molecule (47% to 57% of the mean size). Their spread doesn't show this error, and how it's shared among the steps is unknown."], "members": [{"member": "CoAl(110)", "rev-vdW-DF2": 0.21, "r²SCAN+rVV10": 0.0, "optB88-vdW": 0.35, "RPBE": 0.41}, {"member": "IrAl(110)", "rev-vdW-DF2": 0.65, "r²SCAN+rVV10": 0.58, "optB88-vdW": 0.76, "RPBE": 0.86}, {"member": "NiAl(100)", "rev-vdW-DF2": -0.02, "r²SCAN+rVV10": -0.07, "optB88-vdW": 0.02, "RPBE": 0.03}, {"member": "NiAl(110)", "rev-vdW-DF2": 0.81, "r²SCAN+rVV10": 0.84, "optB88-vdW": 0.84, "RPBE": 0.71}, {"member": "Ni₂Al₃(10-11)", "rev-vdW-DF2": 0.23, "r²SCAN+rVV10": 0.34, "optB88-vdW": 0.25, "RPBE": 0.09}, {"member": "RhAl(110)", "rev-vdW-DF2": 0.65, "r²SCAN+rVV10": 0.61, "optB88-vdW": 0.7, "RPBE": 0.55}], "agreement": {"margin": 0.05, "all methods but RPBE": {"on_each_member's_sign": {"agree": 4, "disagree": 0, "too_close_to_tell": 2}, "on_each_pair's_order": {"agree": 13, "disagree": 1, "too_close_to_tell": 1}}, "all methods": {"on_each_member's_sign": {"agree": 4, "disagree": 0, "too_close_to_tell": 2}, "on_each_pair's_order": {"agree": 12, "disagree": 2, "too_close_to_tell": 1}}, "r²SCAN+rVV10 against rev-vdW-DF2": {"on_each_member's_sign": {"agree": 4, "disagree": 0, "too_close_to_tell": 2}, "on_each_pair's_order": {"agree": 13, "disagree": 0, "too_close_to_tell": 2}, "mean_difference": -0.0383, "mean_absolute_difference_as_percent_of_the_mean_size": 19.8, "mean_absolute_difference_in_changes_between_members_as_percent_of_their_mean_size": 32.4}, "optB88-vdW against rev-vdW-DF2": {"on_each_member's_sign": {"agree": 5, "disagree": 0, "too_close_to_tell": 1}, "on_each_pair's_order": {"agree": 13, "disagree": 0, "too_close_to_tell": 2}, "mean_difference": 0.065, "mean_absolute_difference_as_percent_of_the_mean_size": 15.2, "mean_absolute_difference_in_changes_between_members_as_percent_of_their_mean_size": 14.4}, "RPBE against rev-vdW-DF2": {"on_each_member's_sign": {"agree": 5, "disagree": 0, "too_close_to_tell": 1}, "on_each_pair's_order": {"agree": 12, "disagree": 1, "too_close_to_tell": 2}, "mean_difference": 0.02, "mean_absolute_difference_as_percent_of_the_mean_size": 31.1, "mean_absolute_difference_in_changes_between_members_as_percent_of_their_mean_size": 47.5}}}, {"quantity": "the barrier, as the rise from the reactants to the highest of them, the top and the products, in eV", "methods_and_checks": ["Plane-wave PAW DFT. rev-vdW-DF2 made the structures and vibrations, from starts that learned potentials proposed, and r²SCAN+rVV10, optB88-vdW and RPBE are single points on those structures. optB88-vdW is close kin to rev-vdW-DF2, so their agreement shows little, and RPBE has no dispersion, so it binds large fragments too weakly. A star marks what is adsorbed. Each fragment is alone in its cell on a clean face, where a film that grows is crowded and rough. Energies are electronic, with no zero-point energy unless they say so. Against 15 barriers of small molecules on Ru, Rh, Ir and NiAl, derived from measurements (three are those of functionals that match molecular beams, one of them RPBE), the mean absolute error was 0.41 eV (46% of the mean size) in rev-vdW-DF2, 0.50 (55%) in r²SCAN+rVV10, 0.35 (39%) in optB88-vdW and 0.16 (18%) in RPBE. On average rev-vdW-DF2 put the 7 from the gas 0.56 eV (77%) too low, the 5 splittings on the surface 0.29 eV (31%) too low and the 3 recombinations 0.28 eV (22%) too high. In rev-vdW-DF2, 29 differences between them of over 0.2 eV (0.87 on average) were 58% off, and 86% had the right sign. So rev-vdW-DF2 missed our pass mark (0.2 eV and 25%, with differences under 50% off and 85% right in sign). RPBE met it. Trends between faces are barely tested. No measured case had a halogen, a precursor or a large ligand, or was on Mo or a silicide. In all 26 whole reactions that were checked against tabulated enthalpies (of metal halides, carbonyls and RuO₄), all four methods put the way from the gaseous precursor to the film too far uphill, by a mean 1.6 to 1.9 eV a molecule (47% to 57% of the mean size). Their spread doesn't show this error, and how it's shared among the steps is unknown."], "members": [{"member": "CoAl(110)", "rev-vdW-DF2": 0.91, "r²SCAN+rVV10": 0.94, "optB88-vdW": 0.92, "RPBE": 0.88}, {"member": "IrAl(110)", "rev-vdW-DF2": 1.1, "r²SCAN+rVV10": 1.12, "optB88-vdW": 1.04, "RPBE": 0.95}, {"member": "NiAl(100)", "rev-vdW-DF2": 0.82, "r²SCAN+rVV10": 1.01, "optB88-vdW": 0.76, "RPBE": 0.81}, {"member": "NiAl(110)", "note": "On a rigid slab the saddle has no imaginary mode, so its lowest one is left out of the rates.", "rev-vdW-DF2": 1.0, "r²SCAN+rVV10": 1.06, "optB88-vdW": 1.0, "RPBE": 0.87}, {"member": "Ni₂Al₃(10-11)", "rev-vdW-DF2": 0.81, "r²SCAN+rVV10": 0.86, "optB88-vdW": 0.82, "RPBE": 0.77}, {"member": "RhAl(110)", "rev-vdW-DF2": 0.91, "r²SCAN+rVV10": 0.9, "optB88-vdW": 0.92, "RPBE": 0.83}], "agreement": {"margin": 0.05, "all methods but RPBE": {"on_each_member's_sign": {"agree": 6, "disagree": 0}, "on_each_pair's_order": {"agree": 8, "disagree": 3, "too_close_to_tell": 4}}, "all methods": {"on_each_member's_sign": {"agree": 6, "disagree": 0}, "on_each_pair's_order": {"agree": 6, "disagree": 3, "too_close_to_tell": 6}}, "r²SCAN+rVV10 against rev-vdW-DF2": {"on_each_member's_sign": {"agree": 6, "disagree": 0}, "on_each_pair's_order": {"agree": 9, "disagree": 2, "too_close_to_tell": 4}, "mean_difference": 0.0567, "mean_absolute_difference_as_percent_of_the_mean_size": 6.5, "mean_absolute_difference_in_changes_between_members_as_percent_of_their_mean_size": 57.3}, "optB88-vdW against rev-vdW-DF2": {"on_each_member's_sign": {"agree": 6, "disagree": 0}, "on_each_pair's_order": {"agree": 12, "disagree": 0, "too_close_to_tell": 3}, "mean_difference": -0.015, "mean_absolute_difference_as_percent_of_the_mean_size": 2.7, "mean_absolute_difference_in_changes_between_members_as_percent_of_their_mean_size": 28.6}, "RPBE against rev-vdW-DF2": {"on_each_member's_sign": {"agree": 6, "disagree": 0}, "on_each_pair's_order": {"agree": 10, "disagree": 0, "too_close_to_tell": 5}, "mean_difference": -0.0733, "mean_absolute_difference_as_percent_of_the_mean_size": 7.9, "mean_absolute_difference_in_changes_between_members_as_percent_of_their_mean_size": 52.3}}}]}